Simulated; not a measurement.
{"formula": "Pb5O4(SO4)", "space_group": "P2_1/c", "property": "point defect", "of": {"defect": "Li on Pb's site", "site": ["Pb", "4e", 0.3772, 0.0618, 0.6156]}, "method": {"name": "r²SCAN supercell at one k-point, searched from several starting structures in PBEsol, corrected for its size, and set against HSE06's band edges", "program": "VASP 6.6.1, with our DFT code for the band edges and the permittivity, and pydefect 0.10.1 for the correction", "known_error": "Twenty-four acceptors' levels were 0.26 eV from measured ones on average, and mostly too deep, and localised holes were up to 0.8 eV too deep; formation energies were 0.5 eV off for Schottky and Frenkel pairs, nearly all in halides, and a like calculation of neutral oxygen vacancies was 0.8 eV off."}, "notes": ["Charges from +1 to −1 were calculated, in a supercell of 112 atoms whose images lie 13.6 Å apart. There, at one mean-value k-point, away from Γ, VASP relaxed eleven defect structures with PBEsol, and then, with r²SCAN, the best at each charge that the defect held. A relaxation stops, often at its first step in the second functional, once it is predicted to gain under 4 meV more in the first or 8 meV in the second, and that gain is counted. One that runs out of steps may have up to 50 meV left. The size correction (after Kumagai and Oba) uses a static permittivity of 14 to 22 by axis. Of three sites it is on the one that is lowest at a charge of −1, by 0.01 and 0.19 eV in PBEsol. Its other charges were started only there, and on another site its levels may differ. Of the five sites that Pb has, only three were calculated.", "Only the nearest neighbours are listed, so longer bonds may be left out. In such a compound of Pb, HSE06's gap may be too wide as well as too narrow, and the levels' depths err with it. The edges' error also passes into the formation energies of charged states, and of those with a shallow or localised carrier.", "The remaining notes are on the crystal's structure and ground state.", "The gap in r²SCAN is typically 20 to 30% too narrow, by our tests.", "With spin–orbit coupling a gap in r²SCAN is usually too narrow, so it needn't be nearer the real one than the gap without."], "caution": "Some of these results are doubtful; see the notes after them.", "values": {"host_band_gap_eV": 3.45, "stable_charges": [0, -1], "further_charges_may_be_stable": true, "transition_levels": [{"charges": "0/-1", "above_valence_band_eV": 0.73, "below_conduction_band_eV": 2.71, "kind": "hole localised at the defect"}], "formation_energy_with_fermi_level_at_valence_band_top_eV": {"+1": 1.83, "0": 1.66, "-1": 2.39}, "formation_energy_with_fermi_level_in_mid_gap_eV": 0.66, "growth_for_these_energies": {"favours_the_defect": "most", "chemical_potentials_from_elements_at_0_K_eV": {"Li": -2.95, "Pb": -1.4}, "in_equilibrium_with": ["O₂ gas at 1000 K and 1 bar", "solid PbO from the Materials Project", "solid Li₂SO₄ from the Materials Project"]}, "unpaired_electrons": {"0": 1, "-1": 0}}, "structure": {"cell": {"a": 7.324, "b": 11.988, "c": 11.62, "beta": 91.23}, "sites": [["Pb", "4e", 0.1039, 0.2382, 0.3824], ["Pb", "4e", 0.1226, 0.5901, 0.8925], ["Pb", "4e", 0.1363, 0.5856, 0.3804], ["Pb", "4e", 0.3764, 0.7484, 0.6184], ["Pb", "4e", 0.3772, 0.0618, 0.6156], ["S", "4e", 0.3579, 0.0988, 0.1527], ["O", "4e", 0.1331, 0.7325, 0.4929], ["O", "4e", 0.1319, 0.0841, 0.4902], ["O", "4e", 0.1422, 0.668, 0.2107], ["O", "4e", 0.2025, 0.1757, 0.1259], ["O", "4e", 0.3244, -0.0104, 0.0993], ["O", "4e", 0.3741, 0.0863, 0.2808], ["O", "4e", 0.3904, 0.5946, 0.005], ["O", "4e", 0.4709, 0.6514, 0.3887]], "relaxed_in": "r²SCAN", "starting_structure": "a measured one from the Crystallography Open Database"}, "ground_state": {"method": "r²SCAN", "program": "our DFT code", "energy_above_hull_meV_per_atom": 0, "magnetic_order": "none"}, "notes_on_the_results": {"notes": ["Aligned by the mean electrostatic potential, HSE06's valence-band top lies 0.39 eV below r²SCAN's, and its conduction-band bottom 0.16 eV above r²SCAN's, whose gap is 2.89 eV with the supercell's settings. These values leave out spin–orbit coupling, which narrows the ground state's gap by 0.13 eV. Unless it is said below, a deep level stays put while those edges move, so its depth changes by that edge's shift.", "At the level (0/−1) the hole is localised on and around one Pb (one with 4 O neighbours). Its energy is taken from the orbital that it empties, in the distorted cell with that orbital filled, since r²SCAN would spread it out, and moves with the valence-band top from r²SCAN to HSE06. In our tests holes that spread this far over their neighbours came out 0.2 to 0.3 eV too deep in a cell of the usual size. It isn't known whether the defect can turn positive, since no starting structure put a second hole into the first one's distortion.", "At a charge of −1, it has 3 O at 1.89 to 1.93 Å, where Pb had 3 O at 2.26 to 2.30 Å, and lies 0.9 Å off the site. At a charge of 0 the defect has the localised hole. 33% of its orbital is on one Pb, with 52% in all on four O nearby. The Pb's 4 bonds to O, of 2.27 to 2.46 Å, shorten by between 0.10 and 0.14 Å. The Pb moves 0.23 Å relative to those neighbours. Farther out, one O at 3.61 Å moves most, by 0.41 Å.", "At a charge of +1 it or the atoms near it can rearrange, but the best such structure that was found misses being stable by 0.18 eV where it comes nearest: it has 4 O at 1.93 to 2.05 Å, where Pb had 3 O at 2.26 to 2.30 Å, and 2 O atoms have moved 1.1 to 1.3 Å towards the defect's site, and two O have formed a bond of 1.52 Å.", "The following capture's numbers are only for information, and aren't settled, since the carrier is loosely trapped, and in GaN such a one's emission came out 0.8 eV too low. At a charge of 0 the defect can capture an electron from the conduction-band bottom, which frees 2.71 eV. The atoms then move, by 6.6 amu^½ Å in mass-weighted distance, and give 0.87 eV to phonons, so the emission peaks at 1.84 eV. Of that relaxation, 0.22 eV is the correction for the cell's size, mostly for the ions' polarisation beyond it. The motion and its forces are only those within the cell. By the forces that set off that motion, the phonons' mean energy is 46 meV, and so the Huang–Rhys factor is 19. That makes the band 0.47 eV wide at half its height in the cold, and 0.56 eV at 300 K. The two states' parabolas cross 0.98 eV up, which is the classical barrier to capture without light. Any error in HSE06's gap passes into these energies.", "By this method a hole also traps itself in the perfect crystal, by 0.41 eV, so no more than the rest of its depth binds it to the defect.", "O₂ is taken as no richer than at 1000 K and 1 bar, and all else is at 0 K. With the Fermi level less than 1.06 eV below the conduction-band bottom its energy is below zero, so it would form until it had pushed the Fermi level back.", "The remaining notes are on the crystal's structure and ground state.", "The ground state's band edges weren't searched for again with spin–orbit coupling, so its gap with that may be too wide."]}, "run_times": {"this_property": ["Our DFT code, r²SCAN single point, 2 runs (56 atoms): 18 s (8 k-points) and 55 s (40 k-points) on 16 vCPUs (Intel Xeon).", "Our DFT code, HSE06 single point with band energies (56 atoms, 6 k-points, bands at 1 k-point): 5.1 min on 32 vCPUs (Intel Xeon).", "Our DFT code, r²SCAN single point with band energies (56 atoms, 24 k-points, bands at 4 k-points): 36 s on 16 vCPUs (Intel Xeon).", "Our DFT code, r²SCAN DFPT Γ-point phonons, permittivity and Born charges with their ground state (56 atoms, 16 k-points, further k-points of its own for the field's response): 11 min on 16 vCPUs (Intel Xeon).", "pydefect, finite-size charge corrections, 19 runs: 2 to 6 s each on 4 vCPUs, summing to 56 s.", "Its runs, timed or not, include those on the perfect crystal, and any on an element, but not those behind its hull of competing phases."]}}